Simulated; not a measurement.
{"formula": "SrCa2MoO6", "space_group": "P2_1/c", "property": "band gap", "method": {"name": "HSE06, without phonons or spin–orbit coupling, but for the values that name the coupling", "program": "dft", "known_error": "In our tests on 25 oxides of early transition metals to which it gave 2 to 4 eV, HSE06 missed the measured gap, mostly an edge of absorption, by 0.4 eV on average, and was usually too wide."}, "notes": ["HSE06's band edges were sought on its k-mesh, at points where the ground state's bands lie at or near their edges, and where its own levels pointed to a narrower gap. So a place that symmetry doesn't fix is usually taken from those bands, and is only rough.", "Coordinates of k are in the reciprocal axes of the conventional cell."], "structure": {"cell": {"a": 5.567, "b": 6.001, "c": 9.801, "beta": 123.67}, "sites": [["Sr", "2a", 0, 0, 0], ["Ca", "4e", 0.2177, 0.05, 0.7287], ["Mo", "2d", 0.5, 0, 0.5], ["O", "4e", 0.1728, 0.1587, 0.4628], ["O", "4e", 0.2546, 0.7384, 0.4053], ["O", "4e", 0.41, 0.0877, 0.2866]], "relaxed_in": "r²SCAN", "starting_structure": "a calculated one from the Alexandria database"}, "values": {"band_gap_eV": 3.69, "gap_type": "indirect", "valence_top_at": "zone-boundary point k = (0.5, 0, 0)", "conduction_bottom_at": "Γ", "least_direct_gap_eV": 4.0, "least_direct_gap_at": "near k = (0.02, 0.13, 0.15)", "band_gap_with_spin_orbit_eV": 3.68}, "ground_state": {"method": "r²SCAN", "program": "dft", "energy_above_hull_meV_per_atom": 84, "band_gap_eV": 2.69, "magnetic_order": "none"}, "notes_on_the_results": {"notes": ["The gap with spin–orbit coupling is HSE06's, less the 0.01 eV that the coupling takes from the gap in r²SCAN on this structure."]}, "run_times": {"this_property": ["HSE06 single point with band energies (20 atoms, 36 k-points, bands at 11 k-points): 30 s on 16 vCPUs (AMD EPYC).", "r²SCAN+SOC single point with band energies (20 atoms, 36 k-points, with a search for the band edges over many further k-points): 14 s on 16 vCPUs (AMD EPYC).", "Together these used 12 vCPU-minutes.", "Of these, the runs added for a study of the band edges with spin–orbit coupling (methods run: r²SCAN+SOC) used 3.7 vCPU-minutes.", "A calculation may also rest on runs that weren't added for it."]}}